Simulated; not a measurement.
{"formula": "Ba3MgIn", "space_group": "Cmcm", "property": "orbital make-up of the electronic states", "method": {"name": "r²SCAN, with Löwdin's projections of the states", "program": "our DFT code", "known_error": "In our tests on 61 crystals, our DFT code and VASP agreed within 0.05 eV on a centre and 1 point on a share nine times in ten, but another choice of orbitals often changes a share by 10 to 60% of itself, and typically moves a centre by 0.1 eV, or by 0.3 for an early metal's d and 0.7 for a metal's p."}, "notes": ["Our DFT code projects the states on free atoms' orbitals, made orthogonal by Löwdin's method, and our own script averages over energy, so counts and shares are approximate.", "A shell's centre is the mean energy of the middle 80% of its filled states, over all its element's atoms, and its marks are the means around their 10% and 90% points. Its count includes its share of the bonds, so a formally empty shell has one too.", "Energies are from the Fermi level, and states are counted down to −17 eV. A shell may have gaps between its marks, so its centre is a mean and needn't be a level. Weight in a distant band can pull a mark far out, and the centre too.", "Densities of states are of both spins, and are converged to about 5%, except beside narrow peaks and in dips. Those at the Fermi level are averaged over about 0.1 eV, so beside a steep edge they take in its tail.", "The rest of the states lies in shells that aren't named, such as most elements' outer s, or in no orbital, as between the atoms. Most metals' empty p shells aren't projected on, so their neighbours' counts and shares take in part of that weight.", "The empty d shell of Ba is projected on for the shares, and not for the counts.", "The d shell of Ba is wide enough to take in part of the neighbours' states, so its weight at the Fermi level can be too high.", "These states are calculated without spin–orbit coupling, which would split Ba 5p and In 5p."], "structure": {"cell": {"a": 6.123, "b": 24.009, "c": 6.12}, "sites": [["Ba", "4c", 0, 0.076, 0.25], ["Ba", "4c", 0, 0.2495, 0.25], ["Ba", "4c", 0, 0.4228, 0.25], ["Mg", "4c", 0, 0.6619, 0.25], ["In", "4c", 0, 0.8402, 0.25]], "relaxed_in": "r²SCAN", "starting_structure": "a calculated one from the Alexandria database"}, "values": {"filled_shells": {"Ba 5p": {"electrons_per_atom": 6.0, "centre_eV": -14.37, "lower_mark_eV": -14.7, "upper_mark_eV": -14.0}, "In 5s": {"electrons_per_atom": 1.7, "centre_eV": -4.93, "lower_mark_eV": -5.3, "upper_mark_eV": -3.5}, "In 5p": {"electrons_per_atom": 3.4, "centre_eV": -0.83, "lower_mark_eV": -3.3, "upper_mark_eV": -0.2}}, "states_at_the_fermi_level_per_eV_per_atom": 0.63, "mean_states_per_eV_per_atom_in_ranges_from_the_fermi_level": {"−1.5 to 0 eV": 0.87, "−0.3 to 0 eV": 0.74, "0 to 0.3 eV": 0.61, "0 to 1.5 eV": 0.98}, "shares_at_the_fermi_level_percent": {"Ba 5d": 58, "In 5p": 23, "In 5s": 1, "the rest": 18}, "states_at_the_fermi_level_per_eV_per_atom_of_its_element": {"Ba 5d": 0.62, "In 5s": 0.02, "In 5p": 0.73}}, "ground_state": {"method": "r²SCAN", "program": "our DFT code", "energy_above_hull_meV_per_atom": 38, "magnetic_order": "none"}, "notes_on_the_results": {"notes": ["Within 1.5 eV of the Fermi level the density of states, per eV and atom and averaged over about 0.1 eV, is highest (1.82) at +1.15 eV. It stays above half of that from +0.98 to +1.33 eV. Within 1.5 eV of the Fermi level it is lowest (0.32) at the lower end of that range."]}, "run_times": {"this_property": ["Our DFT code, r²SCAN single point with density of states, 2 runs (10 atoms, 6×6×6 k-mesh, 11×11×11 k-mesh for the density of states): 55 to 59 s each on 16 vCPUs (AMD EPYC).", "Of these, the runs added for the analysis of the shells (methods run: r²SCAN) used 15 vCPU-minutes.", "Of these, the runs added for the analysis of the Fermi level (methods run: r²SCAN) used 16 vCPU-minutes.", "A calculation may also rest on runs that weren't added for it."]}}